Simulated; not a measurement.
{"formula": "YMn2B6", "space_group": "Immm", "property": "magnetic ground state among collinear orders", "method": {"name": "r²SCAN", "program": "dft", "known_error": "On metals of V to Ni other than oxides and halides in our tests, it told rightly whether a magnet has a net moment or is an antiferromagnet in 82 of 96, made strong magnets' net moments 14% too large on average, and gave moments to 13 of 22 that have no magnetic order. Its competing phases and elements may have used any of our builds. Put on one zero, their energies agreed within 0.13 meV per atom in nine of ten, but about one magnetic run in fifty ended in another state."}, "notes": ["The moments are spins alone, and a site's is that within a sphere whose radius is about 0.4 of its atom's shortest bond.", "A label such as B1 counts that element's sites, in the structure's order.", "Plain r²SCAN's moments in the antiferromagnetic metals that we tested were about right where the measured ones are large, but 1 to 2 μB too high where those are about 2 μB or less. Plain r²SCAN also gives moments, small or large, to many metals that have no magnetic order."], "caution": "Some of these results are doubtful; see the notes after them.", "structure": {"cell": {"a": 3.101, "b": 6.425, "c": 8.238}, "sites": [["Y", "2a", 0, 0, 0], ["Mn", "4j", 0.5, 0, 0.3445], ["B", "4h", 0, 0.1423, 0.5], ["B", "8l", 0, 0.2354, 0.3033]], "relaxed_in": "r²SCAN", "starting_structure": "a calculated one from the Open Quantum Materials Database"}, "values": {"magnetic_order": "antiferromagnetic", "kind_of_order_is_decided_in_this_method": true, "net_moment_μB_per_formula_unit": 0.0, "site_moments_μB": {"Mn": [1.94, -1.94], "B1": [0.04, -0.04]}, "list_of_orders": [{"order": "the ground state's order (spins opposed in none of the Mn–Mn pairs at 2.58 Å, none at 3.10 Å and all at 3.88 Å)", "energy_meV_per_magnetic_atom": -132}, {"order": "spins opposed in none of the Mn–Mn pairs at 2.58 Å, none at 3.10 Å and half at 3.88 Å", "energy_meV_per_magnetic_atom": -57}, {"order": "spins opposed in all of the Mn–Mn pairs at 2.58 Å, none at 3.10 Å and all at 3.88 Å", "energy_meV_per_magnetic_atom": -24}, {"order": "spins opposed in all of the Mn–Mn pairs at 2.58 Å, none at 3.10 Å and half at 3.88 Å (1.5 μB on Mn)", "energy_meV_per_magnetic_atom": -9.2}, {"order": "parallel spins", "energy_meV_per_magnetic_atom": 0}]}, "ground_state": {"method": "r²SCAN", "program": "dft", "energy_above_hull_meV_per_atom": 5}, "notes_on_the_results": {"notes": ["By their coarse meshes of k-points, the list's energies can be several meV off.", "Spins are parallel out to 3.10 Å, and opposed in all of the Mn–Mn pairs at 3.89 Å and in none at 4.02 Å. The spins form alternating (010) layers, 3.2 Å apart.", "This is the lowest state found from 16 collinear starts. The list's distances and energies, per Mn, are from rougher runs with fewer k-points, on the structure relaxed from parallel spins. With the two compared states relaxed and with the full k-points, this state lies 134 meV per Mn below parallel spins. The list leaves out further states, from +23 up."]}}